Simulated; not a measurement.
{"material": "amorphous Zr₀.₉Si₀.₁O₁.₂₂N₀.₅₂ on 4H-SiC", "family": "amorphous insulators on GaN and silicon carbide", "design": {"channel": "4H-SiC", "host": "Zr", "guest": "Si", "share": 0.1, "nitrogen": 0.3}, "what": "one periodic stack of amorphous Zr₀.₉Si₀.₁O₁.₂₂N₀.₅₂ and 4H-SiC(0001), with two interfaces", "formula": "Zr32C120H24N22O51Si124", "method": "Quenched from the melt with the learned potential PET-MAD, and partly relaxed in r²SCAN with the channel's inner planes held. The barriers use this stack's line-up, HSE06 edges for the channel, and dielectric-dependent PBE0 edges for the vibrating glass. The channel is two mirrored halves, whose backs are capped with hydrogen and face each other across a gap.", "check_against_measurements": {"summary": "Barriers for holes were compared with 18 photoemission values from three groups, mostly of simple oxides on GaN. A change of insulator within one group's values was 0.63 eV off, against 1.03 eV for predicting no change, but among the metal oxides alone it was hardly better than predicting no change. Barriers for electrons failed the same check (1.6 eV off, no better than no change), and oxynitrides, the interface's own dipole and the other properties are unchecked.", "properties": {"barrier for holes": {"bar": "missed, with an error in a change of 0.63 eV, where 0.5 was allowed and predicting no change gives 1.03", "least_change_taken_as_resolved": "0.65 eV"}}, "failed": {"barrier for electrons": "an error in a change of 1.63 eV, against a bar of 0.50 and 1.60 for predicting no change"}}, "known_limit": "Against 12 measured cases on GaN and SiC, ten of this method's conduction edges were within about 0.8 eV, as often high as low. MgO's was about 3 eV too low, and that of an oxide of Al and Ti 1.5 eV too high. So a change in the barrier for electrons between insulators was no better than predicting none.", "caveats": ["By our own rule, a cell is partly crystallised if its cations' strongest Bragg peak is over half a perfect crystal's. Glassy ones have 0.15 to 0.4 of it, and some lie between.", "The hybrid's gaps of these glasses can miss those of real films by about 2 eV either way. Silica's is 9.9 eV against a measured 8.9 (Afanas'ev and Stesmans, 2000), and MgO's barriers on GaN are 2.3 eV for holes and 0.1 for electrons, against a measured 1.2 and 2.8 (Supardan and colleagues, 2019)."], "quench_ps": 13.8, "partly_crystallised": false, "strongest_bragg_peak_of_the_cations": 0.329, "barriers_ev": {"electrons": -0.036, "holes": 0.96}, "r2scan_gap_at_one_k_point_ev": 2.301, "largest_force_left_ev_angstrom": 0.112, "structure_from_learned_potential": {"lattice_angstrom": [[9.228, 5.328, 0.0], [-9.228, 5.328, 0.0], [0.0, 0.0, 43.679]], "sites_fractional": [["Si", 0.0015, 0.4985, 0.6277], ["Si", 0.1695, 0.8315, 0.6276], ["Si", 0.0058, 0.9984, 0.6286], ["Si", 0.1694, 0.3339, 0.6276], ["Si", 0.3376, 0.6662, 0.6266], ["Si", 0.3349, 0.1647, 0.6265], ["Si", 0.5014, 0.4975, 0.6267], ["Si", 0.6695, 0.8316, 0.6281], ["Si", 0.5033, 0.9993, 0.628], ["Si", 0.6698, 0.3327, 0.6278], ["Si", 0.8371, 0.6662, 0.6279], ["Si", 0.8351, 0.1677, 0.6297], ["C", 0.1691, 0.6651, 0.6135], ["C", 0.3355, 0.9979, 0.6134], ["C", 0.1688, 0.1664, 0.6131], ["C", 0.3359, 0.4995, 0.6128], ["C", 0.5039, 0.8329, 0.6133], ["C", 0.5019, 0.3319, 0.613], ["C", 0.6688, 0.6655, 0.6136], ["C", 0.8365, 0.9996, 0.6147], ["C", 0.669, 0.1657, 0.6135], ["C", 0.8362, 0.4998, 0.6133], ["C", 0.0037, 0.8324, 0.6132], ["C", 0.0012, 0.3325, 0.6136], ["Si", 0.1667, 0.6663, 0.5699], ["Si", 0.3336, 0.9996, 0.5699], ["Si", 0.1666, 0.1664, 0.5699], ["Si", 0.3335, 0.4998, 0.5696], ["Si", 0.501, 0.8335, 0.5699], ["Si", 0.5003, 0.3331, 0.5697], ["Si", 0.6671, 0.6667, 0.57], ["Si", 0.8338, 0.0001, 0.5706], ["Si", 0.6673, 0.1665, 0.5702], ["Si", 0.8339, 0.4999, 0.57], ["Si", 0.0007, 0.8334, 0.57], ["Si", 0.9996, 0.3328, 0.5702], ["C", 0.1667, 0.5, 0.5555], ["C", 0.3333, 0.8333, 0.5555], ["C", 0.1667, 1.0, 0.5555], ["C", 0.3333, 0.3333, 0.5555], ["C", 0.5, 0.6667, 0.5555], ["C", 0.5, 0.1667, 0.5555], ["C", 0.6667, 0.5, 0.5555], ["C", 0.8333, 0.8333, 0.5555], ["C", 0.6667, 1.0, 0.5555], ["C", 0.8333, 0.3333, 0.5555], ["C", 0.0, 0.6667, 0.5555], ["C", 0.0, 0.1667, 0.5555], ["Si", 0.1667, 0.5, 0.5121], ["Si", 0.3333, 0.8333, 0.5121], ["Si", 0.1667, 1.0, 0.5121], ["Si", 0.3333, 0.3333, 0.5121], ["Si", 0.5, 0.6667, 0.5121], ["Si", 0.5, 0.1667, 0.5121], ["Si", 0.6667, 0.5, 0.5121], ["Si", 0.8333, 0.8333, 0.5121], ["Si", 0.6667, 1.0, 0.5121], ["Si", 0.8333, 0.3333, 0.5121], ["Si", 0.0, 0.6667, 0.5121], ["Si", 0.0, 0.1667, 0.5121], ["C", 0.1667, 0.6667, 0.4977], ["C", 0.3333, 0.0, 0.4977], ["C", 0.1667, 0.1667, 0.4977], ["C", 0.3333, 0.5, 0.4977], ["C", 0.5, 0.8333, 0.4977], ["C", 0.5, 0.3333, 0.4977], ["C", 0.6667, 0.6667, 0.4977], ["C", 0.8333, 0.0, 0.4977], ["C", 0.6667, 0.1667, 0.4977], ["C", 0.8333, 0.5, 0.4977], ["C", 0.0, 0.8333, 0.4977], ["C", 0.0, 0.3333, 0.4977], ["Si", 0.1667, 0.6667, 0.4545], ["Si", 0.3333, 0.0, 0.4545], ["Si", 0.1667, 0.1667, 0.4545], ["Si", 0.3333, 0.5, 0.4545], ["Si", 0.5, 0.8333, 0.4545], ["Si", 0.5, 0.3333, 0.4545], ["Si", 0.6667, 0.6667, 0.4545], ["Si", 0.8333, 0.0, 0.4545], ["Si", 0.6667, 0.1667, 0.4545], ["Si", 0.8333, 0.5, 0.4545], ["Si", 0.0, 0.8333, 0.4545], ["Si", 0.0, 0.3333, 0.4545], ["C", 1.0, 0.5, 0.4402], ["C", 0.1667, 0.8333, 0.4402], ["C", 0.0, 0.0, 0.4402], ["C", 0.1667, 0.3333, 0.4402], ["C", 0.3333, 0.6667, 0.4402], ["C", 0.3333, 0.1667, 0.4402], ["C", 0.5, 0.5, 0.4402], ["C", 0.6667, 0.8333, 0.4402], ["C", 0.5, 1.0, 0.4402], ["C", 0.6667, 0.3333, 0.4402], ["C", 0.8333, 0.6667, 0.4402], ["C", 0.8333, 0.1667, 0.4402], ["Si", 1.0, 0.5, 0.3968], ["Si", 0.1667, 0.8333, 0.3968], ["Si", 0.0, 0.0, 0.3968], ["Si", 0.1667, 0.3333, 0.3968], ["Si", 0.3333, 0.6667, 0.3968], ["Si", 0.3333, 0.1667, 0.3968], ["Si", 0.5, 0.5, 0.3968], ["Si", 0.6667, 0.8333, 0.3968], ["Si", 0.5, 1.0, 0.3968], ["Si", 0.6667, 0.3333, 0.3968], ["Si", 0.8333, 0.6667, 0.3968], ["Si", 0.8333, 0.1667, 0.3968], ["C", 0.1667, 0.6667, 0.3824], ["C", 0.3333, 0.0, 0.3824], ["C", 0.1667, 0.1667, 0.3824], ["C", 0.3333, 0.5, 0.3824], ["C", 0.5, 0.8333, 0.3824], ["C", 0.5, 0.3333, 0.3824], ["C", 0.6667, 0.6667, 0.3824], ["C", 0.8333, 0.0, 0.3824], ["C", 0.6667, 0.1667, 0.3824], ["C", 0.8333, 0.5, 0.3824], ["C", 0.0, 0.8333, 0.3824], ["C", 0.0, 0.3333, 0.3824], ["H", 0.1667, 0.6667, 0.3579], ["H", 0.3333, 0.0, 0.3579], ["H", 0.1667, 0.1667, 0.3579], ["H", 0.3333, 0.5, 0.3579], ["H", 0.5, 0.8333, 0.3579], ["H", 0.5, 0.3333, 0.3579], ["H", 0.6667, 0.6667, 0.3579], ["H", 0.8333, 0.0, 0.3579], ["H", 0.6667, 0.1667, 0.3579], ["H", 0.8333, 0.5, 0.3579], ["H", 0.0, 0.8333, 0.3579], ["H", 0.0, 0.3333, 0.3579], ["Si", 0.9958, 0.5032, 0.9994], ["Si", 0.1615, 0.8366, 0.001], ["Si", 0.9992, 0.0055, 0.0004], ["Si", 0.1677, 0.3375, 0.9992], ["Si", 0.3307, 0.6694, 0.9992], ["Si", 0.3353, 0.1701, 0.0017], ["Si", 0.4994, 0.5026, 0.0011], ["Si", 0.663, 0.8367, 0.9989], ["Si", 0.4943, 0.0017, 0.9991], ["Si", 0.6617, 0.3341, 0.0001], ["Si", 0.8318, 0.6752, 0.9979], ["Si", 0.8305, 0.1691, 0.9996], ["C", 0.1643, 0.6692, 0.014], ["C", 0.3305, 0.0016, 0.0149], ["C", 0.1678, 0.1718, 0.0141], ["C", 0.3321, 0.5027, 0.0139], ["C", 0.4974, 0.8364, 0.0134], ["C", 0.4999, 0.337, 0.0154], ["C", 0.6647, 0.6708, 0.0137], ["C", 0.8301, 0.0025, 0.0138], ["C", 0.6641, 0.1686, 0.0139], ["C", 0.8284, 0.5035, 0.0129], ["C", 0.9962, 0.8368, 0.0153], ["C", 0.9993, 0.3354, 0.0135], ["Si", 0.1663, 0.6671, 0.0574], ["Si", 0.3329, 1.0, 0.0579], ["Si", 0.1668, 0.1676, 0.0577], ["Si", 0.3328, 0.5003, 0.0575], ["Si", 0.4996, 0.8339, 0.0572], ["Si", 0.5005, 0.3342, 0.0583], ["Si", 0.6669, 0.6678, 0.0573], ["Si", 0.8324, 0.0001, 0.0574], ["Si", 0.6664, 0.167, 0.0574], ["Si", 0.8324, 0.5009, 0.057], ["Si", 0.9989, 0.8335, 0.0578], ["Si", 0.0001, 0.3336, 0.0572], ["C", 0.1667, 0.5, 0.0719], ["C", 0.3333, 0.8333, 0.0719], ["C", 0.1667, 1.0, 0.0719], ["C", 0.3333, 0.3333, 0.0719], ["C", 0.5, 0.6667, 0.0719], ["C", 0.5, 0.1667, 0.0719], ["C", 0.6667, 0.5, 0.0719], ["C", 0.8333, 0.8333, 0.0719], ["C", 0.6667, 1.0, 0.0719], ["C", 0.8333, 0.3333, 0.0719], ["C", 0.0, 0.6667, 0.0719], ["C", 0.0, 0.1667, 0.0719], ["Si", 0.1667, 0.5, 0.1153], ["Si", 0.3333, 0.8333, 0.1153], ["Si", 0.1667, 1.0, 0.1153], ["Si", 0.3333, 0.3333, 0.1153], ["Si", 0.5, 0.6667, 0.1153], ["Si", 0.5, 0.1667, 0.1153], ["Si", 0.6667, 0.5, 0.1153], ["Si", 0.8333, 0.8333, 0.1153], ["Si", 0.6667, 1.0, 0.1153], ["Si", 0.8333, 0.3333, 0.1153], ["Si", 0.0, 0.6667, 0.1153], ["Si", 0.0, 0.1667, 0.1153], ["C", 0.1667, 0.6667, 0.1297], ["C", 0.3333, 0.0, 0.1297], ["C", 0.1667, 0.1667, 0.1297], ["C", 0.3333, 0.5, 0.1297], ["C", 0.5, 0.8333, 0.1297], ["C", 0.5, 0.3333, 0.1297], ["C", 0.6667, 0.6667, 0.1297], ["C", 0.8333, 0.0, 0.1297], ["C", 0.6667, 0.1667, 0.1297], ["C", 0.8333, 0.5, 0.1297], ["C", 0.0, 0.8333, 0.1297], ["C", 0.0, 0.3333, 0.1297], ["Si", 0.1667, 0.6667, 0.1729], ["Si", 0.3333, 0.0, 0.1729], ["Si", 0.1667, 0.1667, 0.1729], ["Si", 0.3333, 0.5, 0.1729], ["Si", 0.5, 0.8333, 0.1729], ["Si", 0.5, 0.3333, 0.1729], ["Si", 0.6667, 0.6667, 0.1729], ["Si", 0.8333, 0.0, 0.1729], ["Si", 0.6667, 0.1667, 0.1729], ["Si", 0.8333, 0.5, 0.1729], ["Si", 0.0, 0.8333, 0.1729], ["Si", 0.0, 0.3333, 0.1729], ["C", 1.0, 0.5, 0.1872], ["C", 0.1667, 0.8333, 0.1872], ["C", 0.0, 0.0, 0.1872], ["C", 0.1667, 0.3333, 0.1872], ["C", 0.3333, 0.6667, 0.1872], ["C", 0.3333, 0.1667, 0.1872], ["C", 0.5, 0.5, 0.1872], ["C", 0.6667, 0.8333, 0.1872], ["C", 0.5, 1.0, 0.1872], ["C", 0.6667, 0.3333, 0.1872], ["C", 0.8333, 0.6667, 0.1872], ["C", 0.8333, 0.1667, 0.1872], ["Si", 1.0, 0.5, 0.2306], ["Si", 0.1667, 0.8333, 0.2306], ["Si", 0.0, 0.0, 0.2306], ["Si", 0.1667, 0.3333, 0.2306], ["Si", 0.3333, 0.6667, 0.2306], ["Si", 0.3333, 0.1667, 0.2306], ["Si", 0.5, 0.5, 0.2306], ["Si", 0.6667, 0.8333, 0.2306], ["Si", 0.5, 1.0, 0.2306], ["Si", 0.6667, 0.3333, 0.2306], ["Si", 0.8333, 0.6667, 0.2306], ["Si", 0.8333, 0.1667, 0.2306], ["C", 0.1667, 0.6667, 0.245], ["C", 0.3333, 0.0, 0.245], ["C", 0.1667, 0.1667, 0.245], ["C", 0.3333, 0.5, 0.245], ["C", 0.5, 0.8333, 0.245], ["C", 0.5, 0.3333, 0.245], ["C", 0.6667, 0.6667, 0.245], ["C", 0.8333, 0.0, 0.245], ["C", 0.6667, 0.1667, 0.245], ["C", 0.8333, 0.5, 0.245], ["C", 0.0, 0.8333, 0.245], ["C", 0.0, 0.3333, 0.245], ["H", 0.1667, 0.6667, 0.2695], ["H", 0.3333, 0.0, 0.2695], ["H", 0.1667, 0.1667, 0.2695], ["H", 0.3333, 0.5, 0.2695], ["H", 0.5, 0.8333, 0.2695], ["H", 0.5, 0.3333, 0.2695], ["H", 0.6667, 0.6667, 0.2695], ["H", 0.8333, 0.0, 0.2695], ["H", 0.6667, 0.1667, 0.2695], ["H", 0.8333, 0.5, 0.2695], ["H", 0.0, 0.8333, 0.2695], ["H", 0.0, 0.3333, 0.2695], ["O", 0.1828, 0.369, 0.8325], ["O", 0.3234, 0.661, 0.9619], ["O", 0.6699, 0.6723, 0.7169], ["Zr", 0.5093, 0.3272, 0.6934], ["O", 0.8589, 0.6521, 0.8386], ["O", 0.4946, 0.4911, 0.6648], ["N", 0.8576, 0.0013, 0.7236], ["O", 0.1417, 0.8429, 0.9639], ["O", 0.52, 0.8107, 0.7226], ["O", 0.3471, 0.5164, 0.7826], ["Zr", 0.2128, 0.5633, 0.8175], ["Zr", 0.1754, 0.6537, 0.6952], ["O", 0.275, 0.5573, 0.7199], ["O", 0.8506, 0.6145, 0.7766], ["Zr", 0.9551, 0.6979, 0.8822], ["O", 0.9925, 0.3452, 0.9131], ["Si", 0.8296, 0.9153, 0.8762], ["Zr", 0.8234, 0.3652, 0.6992], ["O", 0.3388, 0.1608, 0.6644], ["N", 0.1779, 0.2148, 0.7838], ["O", 0.0169, 0.851, 0.7263], ["N", 0.9884, 0.9839, 0.8568], ["Zr", 0.8571, 0.7827, 0.8065], ["O", 0.5535, 0.7637, 0.9063], ["Zr", 0.4715, 0.6265, 0.6977], ["Zr", 0.9837, 0.1594, 0.9323], ["N", 0.0748, 0.8809, 0.7894], ["O", 0.0474, 0.8843, 0.9124], ["N", 0.399, 0.1766, 0.9095], ["Zr", 0.6444, 0.6656, 0.9316], ["N", 0.9861, 0.4978, 0.9607], ["O", 0.6851, 0.3431, 0.8499], ["Zr", 0.6605, 0.0168, 0.8192], ["N", 0.1912, 0.8654, 0.8592], ["O", 0.8561, 0.1578, 0.8373], ["Zr", 0.2776, 0.9821, 0.8163], ["O", 0.3989, 0.0407, 0.7796], ["N", 0.1203, 0.6688, 0.9033], ["Zr", 0.0466, 0.0238, 0.7571], ["O", 0.4924, 0.5195, 0.8405], ["Si", 0.4986, 0.16, 0.941], ["O", 0.4216, 0.1359, 0.7181], ["Zr", 0.6553, 0.998, 0.6955], ["O", 0.2549, 0.7159, 0.7799], ["Zr", 0.1531, 0.5456, 0.9332], ["O", 0.786, 0.7564, 0.8923], ["Zr", 0.4803, 0.7505, 0.7713], ["O", 0.0105, 0.5158, 0.8104], ["O", 0.842, 0.6768, 0.665], ["Zr", 0.0821, 0.7189, 0.7592], ["O", 0.485, 0.7769, 0.8168], ["N", 0.2937, 0.6549, 0.8601], ["Si", 0.0063, 0.8561, 0.9489], ["O", 0.5028, 0.4993, 0.9631], ["N", 0.8354, 0.171, 0.6696], ["Zr", 0.5352, 0.1792, 0.8718], ["O", 0.02, 0.3, 0.7334], ["O", 0.1775, 0.8275, 0.6658], ["O", 0.5091, 0.9917, 0.6654], ["N", 0.6777, 0.3984, 0.7265], ["N", 0.6393, 0.1699, 0.9124], ["Zr", 0.1921, 0.0516, 0.8814], ["Zr", 0.0342, 0.1578, 0.8258], ["Zr", 0.3508, 0.3287, 0.93], ["O", 0.0006, 0.5593, 0.725], ["O", 0.6647, 0.7129, 0.7815], ["O", 0.0052, 0.5034, 0.6662], ["O", 0.3652, 0.1861, 0.9642], ["O", 0.8932, 0.007, 0.7914], ["O", 0.8125, 0.5147, 0.9033], ["O", 0.1758, 0.3367, 0.9601], ["Zr", 0.5861, 0.9542, 0.9256], ["O", 0.1692, 0.3344, 0.6648], ["Si", 0.2624, 0.7769, 0.8797], ["O", 0.8171, 0.0143, 0.904], ["Zr", 0.832, 0.1453, 0.7566], ["N", 0.0162, 0.9959, 0.6683], ["O", 0.4396, 0.4431, 0.7262], ["Zr", 0.4971, 0.6815, 0.8617], ["N", 0.4874, 0.012, 0.96], ["Zr", 0.7871, 0.4265, 0.8106], ["O", 0.3413, 0.6651, 0.6647], ["N", 0.5593, 0.3721, 0.7873], ["Zr", 0.5665, 0.2025, 0.758], ["Zr", 0.0193, 0.1703, 0.6918], ["O", 0.8308, 0.1679, 0.9614], ["O", 0.1618, 0.2102, 0.9054], ["Zr", 0.8539, 0.8224, 0.6963], ["Zr", 0.8224, 0.368, 0.9282], ["O", 0.4988, 0.0337, 0.8384], ["O", 0.6658, 0.8244, 0.667], ["N", 0.8396, 0.7069, 0.9585], ["N", 0.0066, 0.0101, 0.9611], ["O", 0.7015, 0.8721, 0.8502], ["O", 0.6487, 0.8325, 0.9606], ["N", 0.1776, 0.1588, 0.7219], ["N", 0.3145, 0.1638, 0.8416], ["N", 0.744, 0.2374, 0.7884], ["Zr", 0.3816, 0.3553, 0.8127], ["Zr", 0.6467, 0.5367, 0.7543], ["O", 0.4147, 0.9024, 0.8962], ["O", 0.234, 0.8248, 0.7235], ["O", 0.642, 0.3144, 0.961], ["O", 0.4781, 0.4988, 0.9054], ["Zr", 0.2236, 0.0014, 0.6991], ["Zr", 0.2329, 0.3592, 0.7459], ["N", 0.7036, 0.1644, 0.7256], ["O", 0.6318, 0.962, 0.7744], ["N", 0.6732, 0.3393, 0.6668]]}, "structure_after_r2scan": {"lattice_angstrom": [[9.228, 5.328, 0.0], [-9.228, 5.328, 0.0], [0.0, 0.0, 43.679]], "sites_fractional": [["Si", 0.0009, 0.4974, 0.6274], ["Si", 0.1688, 0.8305, 0.6274], ["Si", 0.0049, 0.9973, 0.6286], ["Si", 0.1684, 0.3325, 0.6273], ["Si", 0.3369, 0.665, 0.6265], ["Si", 0.334, 0.1637, 0.6263], ["Si", 0.5006, 0.4966, 0.6265], ["Si", 0.6685, 0.8302, 0.6279], ["Si", 0.5025, 0.9982, 0.6278], ["Si", 0.6691, 0.3315, 0.6276], ["Si", 0.8364, 0.6651, 0.6276], ["Si", 0.8344, 0.1665, 0.6296], ["C", 0.1687, 0.6643, 0.6135], ["C", 0.335, 0.9973, 0.6132], ["C", 0.1683, 0.1654, 0.613], ["C", 0.3351, 0.4985, 0.6128], ["C", 0.503, 0.8318, 0.6132], ["C", 0.5012, 0.331, 0.6129], ["C", 0.6681, 0.6645, 0.6135], ["C", 0.8356, 0.9984, 0.6147], ["C", 0.6683, 0.1647, 0.6134], ["C", 0.8356, 0.499, 0.6132], ["C", 0.003, 0.8314, 0.6131], ["C", 0.0006, 0.3317, 0.6135], ["Si", 0.1667, 0.6661, 0.5699], ["Si", 0.3336, 0.9994, 0.5699], ["Si", 0.1665, 0.1662, 0.5699], ["Si", 0.3334, 0.4995, 0.5696], ["Si", 0.5009, 0.8332, 0.5699], ["Si", 0.5002, 0.3328, 0.5697], ["Si", 0.6669, 0.6665, 0.57], ["Si", 0.8337, 0.9999, 0.5706], ["Si", 0.6672, 0.1663, 0.5702], ["Si", 0.8338, 0.4998, 0.57], ["Si", 0.0006, 0.8332, 0.57], ["Si", 0.9994, 0.3326, 0.5702], ["C", 0.1667, 0.5, 0.5555], ["C", 0.3333, 0.8333, 0.5555], ["C", 0.1667, 1.0, 0.5555], ["C", 0.3333, 0.3333, 0.5555], ["C", 0.5, 0.6667, 0.5555], ["C", 0.5, 0.1667, 0.5555], ["C", 0.6667, 0.5, 0.5555], ["C", 0.8333, 0.8333, 0.5555], ["C", 0.6667, 1.0, 0.5555], ["C", 0.8333, 0.3333, 0.5555], ["C", 0.0, 0.6667, 0.5555], ["C", 0.0, 0.1667, 0.5555], ["Si", 0.1667, 0.5, 0.5121], ["Si", 0.3333, 0.8333, 0.5121], ["Si", 0.1667, 1.0, 0.5121], ["Si", 0.3333, 0.3333, 0.5121], ["Si", 0.5, 0.6667, 0.5121], ["Si", 0.5, 0.1667, 0.5121], ["Si", 0.6667, 0.5, 0.5121], ["Si", 0.8333, 0.8333, 0.5121], ["Si", 0.6667, 1.0, 0.5121], ["Si", 0.8333, 0.3333, 0.5121], ["Si", 0.0, 0.6667, 0.5121], ["Si", 0.0, 0.1667, 0.5121], ["C", 0.1667, 0.6667, 0.4977], ["C", 0.3333, 0.0, 0.4977], ["C", 0.1667, 0.1667, 0.4977], ["C", 0.3333, 0.5, 0.4977], ["C", 0.5, 0.8333, 0.4977], ["C", 0.5, 0.3333, 0.4977], ["C", 0.6667, 0.6667, 0.4977], ["C", 0.8333, 0.0, 0.4977], ["C", 0.6667, 0.1667, 0.4977], ["C", 0.8333, 0.5, 0.4977], ["C", 0.0, 0.8333, 0.4977], ["C", 0.0, 0.3333, 0.4977], ["Si", 0.1667, 0.6667, 0.4545], ["Si", 0.3333, 0.0, 0.4545], ["Si", 0.1667, 0.1667, 0.4545], ["Si", 0.3333, 0.5, 0.4545], ["Si", 0.5, 0.8333, 0.4545], ["Si", 0.5, 0.3333, 0.4545], ["Si", 0.6667, 0.6667, 0.4545], ["Si", 0.8333, 0.0, 0.4545], ["Si", 0.6667, 0.1667, 0.4545], ["Si", 0.8333, 0.5, 0.4545], ["Si", 0.0, 0.8333, 0.4545], ["Si", 0.0, 0.3333, 0.4545], ["C", 1.0, 0.5, 0.4402], ["C", 0.1667, 0.8333, 0.4402], ["C", 0.0, 0.0, 0.4402], ["C", 0.1667, 0.3333, 0.4402], ["C", 0.3333, 0.6667, 0.4402], ["C", 0.3333, 0.1667, 0.4402], ["C", 0.5, 0.5, 0.4402], ["C", 0.6667, 0.8333, 0.4402], ["C", 0.5, 1.0, 0.4402], ["C", 0.6667, 0.3333, 0.4402], ["C", 0.8333, 0.6667, 0.4402], ["C", 0.8333, 0.1667, 0.4402], ["Si", 1.0, 0.5, 0.3968], ["Si", 0.1667, 0.8333, 0.3968], ["Si", 0.0, 0.0, 0.3968], ["Si", 0.1667, 0.3333, 0.3968], ["Si", 0.3333, 0.6667, 0.3968], ["Si", 0.3333, 0.1667, 0.3968], ["Si", 0.5, 0.5, 0.3968], ["Si", 0.6667, 0.8333, 0.3968], ["Si", 0.5, 1.0, 0.3968], ["Si", 0.6667, 0.3333, 0.3968], ["Si", 0.8333, 0.6667, 0.3968], ["Si", 0.8333, 0.1667, 0.3968], ["C", 0.1667, 0.6667, 0.3824], ["C", 0.3333, 0.0, 0.3824], ["C", 0.1667, 0.1667, 0.3824], ["C", 0.3333, 0.5, 0.3824], ["C", 0.5, 0.8333, 0.3824], ["C", 0.5, 0.3333, 0.3824], ["C", 0.6667, 0.6667, 0.3824], ["C", 0.8333, 0.0, 0.3824], ["C", 0.6667, 0.1667, 0.3824], ["C", 0.8333, 0.5, 0.3824], ["C", 0.0, 0.8333, 0.3824], ["C", 0.0, 0.3333, 0.3824], ["H", 0.1667, 0.6667, 0.3579], ["H", 0.3333, 0.0, 0.3579], ["H", 0.1667, 0.1667, 0.3579], ["H", 0.3333, 0.5, 0.3579], ["H", 0.5, 0.8333, 0.3579], ["H", 0.5, 0.3333, 0.3579], ["H", 0.6667, 0.6667, 0.3579], ["H", 0.8333, 0.0, 0.3579], ["H", 0.6667, 0.1667, 0.3579], ["H", 0.8333, 0.5, 0.3579], ["H", 0.0, 0.8333, 0.3579], ["H", 0.0, 0.3333, 0.3579], ["Si", 0.9961, 0.5017, 0.9993], ["Si", 0.1617, 0.8353, 0.001], ["Si", 0.9993, 0.0038, 0.0003], ["Si", 0.1676, 0.3358, 0.9993], ["Si", 0.3304, 0.6679, 0.9992], ["Si", 0.3352, 0.1687, 0.0017], ["Si", 0.4993, 0.5011, 0.001], ["Si", 0.6624, 0.8351, 0.9991], ["Si", 0.4942, 0.0003, 0.9992], ["Si", 0.6616, 0.3321, 0.0001], ["Si", 0.8318, 0.6734, 0.9978], ["Si", 0.8308, 0.1679, 0.9997], ["C", 0.1643, 0.6683, 0.014], ["C", 0.3302, 0.0005, 0.0149], ["C", 0.1677, 0.1703, 0.0141], ["C", 0.3322, 0.5016, 0.0139], ["C", 0.4969, 0.8348, 0.0135], ["C", 0.4998, 0.3357, 0.0153], ["C", 0.6646, 0.6694, 0.0137], ["C", 0.8302, 0.0012, 0.0138], ["C", 0.6644, 0.1674, 0.014], ["C", 0.8284, 0.502, 0.0128], ["C", 0.9964, 0.8355, 0.0153], ["C", 0.9995, 0.3344, 0.0136], ["Si", 0.1663, 0.6668, 0.0573], ["Si", 0.3327, 0.9997, 0.0578], ["Si", 0.1668, 0.1673, 0.0576], ["Si", 0.3328, 0.5001, 0.0574], ["Si", 0.4993, 0.8336, 0.0572], ["Si", 0.5004, 0.3339, 0.0581], ["Si", 0.6668, 0.6674, 0.0573], ["Si", 0.8324, 0.9998, 0.0573], ["Si", 0.6664, 0.1667, 0.0574], ["Si", 0.8322, 0.5005, 0.0569], ["Si", 0.9988, 0.8333, 0.0578], ["Si", 0.0001, 0.3334, 0.0572], ["C", 0.1667, 0.5, 0.0719], ["C", 0.3333, 0.8333, 0.0719], ["C", 0.1667, 1.0, 0.0719], ["C", 0.3333, 0.3333, 0.0719], ["C", 0.5, 0.6667, 0.0719], ["C", 0.5, 0.1667, 0.0719], ["C", 0.6667, 0.5, 0.0719], ["C", 0.8333, 0.8333, 0.0719], ["C", 0.6667, 1.0, 0.0719], ["C", 0.8333, 0.3333, 0.0719], ["C", 0.0, 0.6667, 0.0719], ["C", 0.0, 0.1667, 0.0719], ["Si", 0.1667, 0.5, 0.1153], ["Si", 0.3333, 0.8333, 0.1153], ["Si", 0.1667, 1.0, 0.1153], ["Si", 0.3333, 0.3333, 0.1153], ["Si", 0.5, 0.6667, 0.1153], ["Si", 0.5, 0.1667, 0.1153], ["Si", 0.6667, 0.5, 0.1153], ["Si", 0.8333, 0.8333, 0.1153], ["Si", 0.6667, 1.0, 0.1153], ["Si", 0.8333, 0.3333, 0.1153], ["Si", 0.0, 0.6667, 0.1153], ["Si", 0.0, 0.1667, 0.1153], ["C", 0.1667, 0.6667, 0.1297], ["C", 0.3333, 0.0, 0.1297], ["C", 0.1667, 0.1667, 0.1297], ["C", 0.3333, 0.5, 0.1297], ["C", 0.5, 0.8333, 0.1297], ["C", 0.5, 0.3333, 0.1297], ["C", 0.6667, 0.6667, 0.1297], ["C", 0.8333, 0.0, 0.1297], ["C", 0.6667, 0.1667, 0.1297], ["C", 0.8333, 0.5, 0.1297], ["C", 0.0, 0.8333, 0.1297], ["C", 0.0, 0.3333, 0.1297], ["Si", 0.1667, 0.6667, 0.1729], ["Si", 0.3333, 0.0, 0.1729], ["Si", 0.1667, 0.1667, 0.1729], ["Si", 0.3333, 0.5, 0.1729], ["Si", 0.5, 0.8333, 0.1729], ["Si", 0.5, 0.3333, 0.1729], ["Si", 0.6667, 0.6667, 0.1729], ["Si", 0.8333, 0.0, 0.1729], ["Si", 0.6667, 0.1667, 0.1729], ["Si", 0.8333, 0.5, 0.1729], ["Si", 0.0, 0.8333, 0.1729], ["Si", 0.0, 0.3333, 0.1729], ["C", 1.0, 0.5, 0.1872], ["C", 0.1667, 0.8333, 0.1872], ["C", 0.0, 0.0, 0.1872], ["C", 0.1667, 0.3333, 0.1872], ["C", 0.3333, 0.6667, 0.1872], ["C", 0.3333, 0.1667, 0.1872], ["C", 0.5, 0.5, 0.1872], ["C", 0.6667, 0.8333, 0.1872], ["C", 0.5, 1.0, 0.1872], ["C", 0.6667, 0.3333, 0.1872], ["C", 0.8333, 0.6667, 0.1872], ["C", 0.8333, 0.1667, 0.1872], ["Si", 1.0, 0.5, 0.2306], ["Si", 0.1667, 0.8333, 0.2306], ["Si", 0.0, 0.0, 0.2306], ["Si", 0.1667, 0.3333, 0.2306], ["Si", 0.3333, 0.6667, 0.2306], ["Si", 0.3333, 0.1667, 0.2306], ["Si", 0.5, 0.5, 0.2306], ["Si", 0.6667, 0.8333, 0.2306], ["Si", 0.5, 1.0, 0.2306], ["Si", 0.6667, 0.3333, 0.2306], ["Si", 0.8333, 0.6667, 0.2306], ["Si", 0.8333, 0.1667, 0.2306], ["C", 0.1667, 0.6667, 0.245], ["C", 0.3333, 0.0, 0.245], ["C", 0.1667, 0.1667, 0.245], ["C", 0.3333, 0.5, 0.245], ["C", 0.5, 0.8333, 0.245], ["C", 0.5, 0.3333, 0.245], ["C", 0.6667, 0.6667, 0.245], ["C", 0.8333, 0.0, 0.245], ["C", 0.6667, 0.1667, 0.245], ["C", 0.8333, 0.5, 0.245], ["C", 0.0, 0.8333, 0.245], ["C", 0.0, 0.3333, 0.245], ["H", 0.1667, 0.6667, 0.2695], ["H", 0.3333, 0.0, 0.2695], ["H", 0.1667, 0.1667, 0.2695], ["H", 0.3333, 0.5, 0.2695], ["H", 0.5, 0.8333, 0.2695], ["H", 0.5, 0.3333, 0.2695], ["H", 0.6667, 0.6667, 0.2695], ["H", 0.8333, 0.0, 0.2695], ["H", 0.6667, 0.1667, 0.2695], ["H", 0.8333, 0.5, 0.2695], ["H", 0.0, 0.8333, 0.2695], ["H", 0.0, 0.3333, 0.2695], ["O", 0.183, 0.3624, 0.8332], ["O", 0.3229, 0.6596, 0.9617], ["O", 0.6692, 0.6686, 0.7169], ["Zr", 0.5074, 0.325, 0.693], ["O", 0.8572, 0.6491, 0.8385], ["O", 0.4939, 0.4895, 0.6646], ["N", 0.8555, 0.9983, 0.7234], ["O", 0.1415, 0.8405, 0.9638], ["O", 0.5172, 0.8064, 0.7224], ["O", 0.3439, 0.5119, 0.7829], ["Zr", 0.21, 0.5556, 0.8183], ["Zr", 0.1739, 0.6515, 0.6946], ["O", 0.2723, 0.5536, 0.7196], ["O", 0.8499, 0.6068, 0.7769], ["Zr", 0.9522, 0.6917, 0.8821], ["O", 0.9931, 0.3424, 0.9133], ["Si", 0.8283, 0.9112, 0.8767], ["Zr", 0.8214, 0.3635, 0.6989], ["O", 0.3368, 0.159, 0.6642], ["N", 0.1722, 0.2124, 0.7838], ["O", 0.0162, 0.8499, 0.7261], ["N", 0.9884, 0.9828, 0.8576], ["Zr", 0.8543, 0.7769, 0.8062], ["O", 0.5529, 0.7608, 0.9064], ["Zr", 0.4704, 0.6238, 0.6977], ["Zr", 0.9837, 0.1557, 0.9324], ["N", 0.0725, 0.877, 0.7889], ["O", 0.046, 0.8785, 0.9122], ["N", 0.4021, 0.1768, 0.9096], ["Zr", 0.6433, 0.6633, 0.9319], ["N", 0.9861, 0.4957, 0.9606], ["O", 0.6822, 0.3385, 0.8498], ["Zr", 0.6577, 0.0093, 0.8189], ["N", 0.1885, 0.8586, 0.859], ["O", 0.8517, 0.1523, 0.8375], ["Zr", 0.2756, 0.9727, 0.8161], ["O", 0.3947, 0.0299, 0.779], ["N", 0.1178, 0.6633, 0.903], ["Zr", 0.0438, 0.0217, 0.7571], ["O", 0.4892, 0.5134, 0.84], ["Si", 0.4983, 0.1576, 0.9414], ["O", 0.4194, 0.1324, 0.7178], ["Zr", 0.6526, 0.9951, 0.695], ["O", 0.2476, 0.7086, 0.7808], ["Zr", 0.1527, 0.5431, 0.9333], ["O", 0.7848, 0.7525, 0.8926], ["Zr", 0.4761, 0.746, 0.7714], ["O", 0.0053, 0.4988, 0.8138], ["O", 0.8401, 0.6741, 0.6647], ["Zr", 0.0825, 0.7198, 0.7583], ["O", 0.4848, 0.773, 0.8167], ["N", 0.2953, 0.6508, 0.8606], ["Si", 0.006, 0.8533, 0.9488], ["O", 0.5029, 0.4967, 0.963], ["N", 0.834, 0.1683, 0.6696], ["Zr", 0.536, 0.174, 0.8718], ["O", 0.0178, 0.296, 0.734], ["O", 0.1765, 0.826, 0.6655], ["O", 0.5072, 0.9898, 0.6652], ["N", 0.6747, 0.394, 0.7261], ["N", 0.6386, 0.1656, 0.9125], ["Zr", 0.1926, 0.047, 0.8815], ["Zr", 0.0295, 0.1532, 0.8263], ["Zr", 0.3506, 0.3267, 0.93], ["O", 0.9994, 0.5586, 0.7244], ["O", 0.6637, 0.7076, 0.7812], ["O", 0.0039, 0.5014, 0.6658], ["O", 0.3647, 0.1832, 0.9641], ["O", 0.8909, 0.0006, 0.792], ["O", 0.81, 0.509, 0.9033], ["O", 0.1749, 0.3335, 0.9603], ["Zr", 0.5831, 0.9495, 0.9258], ["O", 0.1657, 0.3303, 0.6646], ["Si", 0.2611, 0.772, 0.8798], ["O", 0.8159, 0.0104, 0.9043], ["Zr", 0.8274, 0.1412, 0.7562], ["N", 0.014, 0.9943, 0.6682], ["O", 0.4385, 0.4405, 0.7259], ["Zr", 0.4973, 0.6751, 0.862], ["N", 0.4876, 0.0099, 0.9602], ["Zr", 0.787, 0.4191, 0.8108], ["O", 0.3401, 0.6622, 0.6646], ["N", 0.5533, 0.364, 0.7865], ["Zr", 0.5603, 0.1964, 0.7579], ["Zr", 0.0181, 0.1682, 0.6916], ["O", 0.8333, 0.1672, 0.9615], ["O", 0.1623, 0.2058, 0.9056], ["Zr", 0.852, 0.8192, 0.6959], ["Zr", 0.8227, 0.3638, 0.9282], ["O", 0.4976, 0.0278, 0.8382], ["O", 0.6647, 0.8221, 0.6669], ["N", 0.8395, 0.705, 0.9584], ["N", 0.0072, 0.0076, 0.9609], ["O", 0.7008, 0.8664, 0.8505], ["O", 0.6482, 0.83, 0.9608], ["N", 0.1767, 0.1567, 0.7218], ["N", 0.3114, 0.1544, 0.8414], ["N", 0.7367, 0.2283, 0.7885], ["Zr", 0.3781, 0.3477, 0.8127], ["Zr", 0.6463, 0.5324, 0.7542], ["O", 0.412, 0.8995, 0.8965], ["O", 0.2342, 0.8226, 0.7231], ["O", 0.6419, 0.3117, 0.9609], ["O", 0.4766, 0.497, 0.9051], ["Zr", 0.2228, 0.999, 0.6987], ["Zr", 0.2311, 0.357, 0.7458], ["N", 0.7001, 0.1602, 0.7254], ["O", 0.6308, 0.9551, 0.774], ["N", 0.6713, 0.3359, 0.6666]]}, "definitions": "The barrier for holes is the channel's valence edge less the insulator's, and that for electrons is the insulator's conduction edge less the channel's. By our own rule, the glass's valence edge passes over one filled level for every 20 anions, which in oxides usually puts it 0.2 to 0.7 eV under the highest, and with nitrogen can put it further. Its conduction edge passes over up to as many empty levels that are spread over fewer than ten atoms.", "run_times": ["r²SCAN and HSE06 on the channel's crystal (8 atoms): 8 s on 16 vCPUs (Intel Xeon).", "melt, quench and vibrations of the glass with PET-MAD, 6 runs (104 atoms): 946 to 2,155 s each on 4 vCPUs (AMD EPYC, Intel Xeon).", "r²SCAN relaxation of the glass in the DFT code, 6 runs (104 atoms): 159 to 1,494 s each on 16 vCPUs (AMD EPYC, Intel Xeon).", "levels of the glass in the DFT code, once with HSE06 and twice with dielectric-dependent PBE0, 6 runs (104 atoms): 212 to 431 s each on 16 vCPUs (AMD EPYC).", "melt and quench of the insulator on the channel with PET-MAD, 10 runs (277 atoms): 911 to 1,389 s each on 16 vCPUs (AMD EPYC, Intel Xeon).", "r²SCAN relaxation of the stack in the DFT code, 10 runs (373 atoms): 162 to 456 s each on 16 vCPUs (AMD EPYC, Intel Xeon)."]}